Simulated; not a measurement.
{"formula": "PbAu2F8", "space_group": "I422", "property": "band gap", "method": {"name": "HSE06, without phonons or spin–orbit coupling, but for the values that name the coupling", "program": "dft", "known_error": "In our one test on a compound with trivalent Cu, Ag or Au, the mixed-valent AgO, HSE06's gap was a few tenths of an eV narrower than the measured one, though it often overstates other metals' gaps between d levels."}, "notes": ["If this gap lies between the filled and the empty d levels of Au, excitations within that shell can absorb light far below it.", "The change that spin–orbit coupling makes to the gap is from HSE06 made self-consistent with it.", "In our tests on five halides of Tl or Pb, HSE06's gap with the coupling was 0.4 to 1.0 eV narrower than the measured one.", "Coordinates of k are in the reciprocal axes of the conventional cell."], "values": {"band_gap_eV": 3.65, "gap_type": "indirect", "valence_top_at": "zone-boundary point k = (0, 0, 1)", "conduction_bottom_at": "Γ", "least_direct_gap_eV": 4.2, "least_direct_gap_at": "zone-boundary point k = (0.5, 0, 0.5)", "band_gap_with_spin_orbit_eV": 3.59, "least_direct_gap_with_spin_orbit_eV": 4.04}, "structure": {"cell": {"a": 5.759, "c": 11.15}, "sites": [["Pb", "2a", 0, 0, 0], ["Au", "4d", 0, 0.5, 0.25], ["F", "16k", 0.1649, 0.326, 0.8719]], "relaxed_in": "r²SCAN", "starting_structure": "a calculated one from the Alexandria database"}, "ground_state": {"method": "r²SCAN", "program": "dft", "energy_above_hull_meV_per_atom": 0, "band_gap_eV": 2.36, "band_gap_with_spin_orbit_eV": 2.26, "magnetic_order": "none"}, "notes_on_the_results": {"notes": ["In hindsight, the test on AgO probably shows no error of HSE06's."]}, "run_times": {"this_property": ["HSE06 single point with band energies, 2 runs (11 atoms): 9 s (16 k-points, bands at 2 k-points) and 28 s (75 k-points, bands at 5 k-points) on 16 vCPUs (AMD EPYC).", "HSE06+SOC single point with band energies (11 atoms, 16 k-points, bands at 2 k-points): 62 s on 16 vCPUs (AMD EPYC).", "Together these used 26 vCPU-minutes."]}}